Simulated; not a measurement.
{"formula": "Cs2Hg2NpSe5", "space_group": "P2/c", "property": "electric field gradients and quadrupole couplings", "method": {"name": "r²SCAN+rVV10", "program": "dft", "known_error": "These runs use the DFT code's usual PAW data, as the ground state did."}, "notes": ["The gradients are for atoms at rest. Vzz is the tensor's principal value of largest size. A coupling is the size of eQVzz/h, for the isotope's tabulated quadrupole moment Q (Stone, IAEA, INDC(NDS)-0833, 2021). A site's number counts its element's sites in the structure's order.", "Spin–orbit coupling is left out, which can move the gradients at and beside Hg and Np. In our tests it moved some heavy elements' by next to nothing, and Bi's in Bi₂Se₃ by over half.", "We haven't compared a gradient at Hg with measurement, so the known error doesn't cover it.", "The gradients are those of the magnetic state, whose order, uneven filling of the orbitals or slight distortion can give a site a gradient or an asymmetry that the structure's symmetry forbids. Where it makes a site's atoms differ, the largest is given. An NQR line leaves out the hyperfine field of that order, which would split it.", "The remaining notes are on the crystal's structure and ground state.", "A partly filled 5f shell has several states in r²SCAN, and a calculation can end in one that is up to 0.1 eV per atom above the lowest, with another gap and another ranking of the magnetic orders.", "The ground state's moments on neptunium are the spins alone, without the orbital moments that spin–orbit coupling brings. The real moments on neptunium, and their order, may be quite different, or they may vanish.", "r²SCAN puts the filled 5f levels of neptunium too high and the empty ones too low, so the real gap may be much wider than r²SCAN's.", "r²SCAN+rVV10 can choose the wrong magnetic order, or give one to a crystal that really has none."], "caution": "Some of these results are doubtful; see the notes after them.", "structure": {"cell": {"a": 10.255, "b": 4.279, "c": 16.569, "beta": 115.33}, "sites": [["Cs", "4g", 0.2669, 0.1862, 0.0546], ["Hg", "4g", 0.3378, 0.1175, 0.8005], ["Np", "2e", 0, 0.2956, 0.25], ["Se", "2f", 0.5, 0.5779, 0.25], ["Se", "4g", 0.058, 0.2057, 0.655], ["Se", "4g", 0.2879, 0.3223, 0.3862]], "relaxed_in": "r²SCAN+rVV10", "starting_structure": "a guess, made by putting other elements into another crystal's structure, and relaxing or resizing it with learned potentials"}, "values": {"sites": {"Cs": {"Vzz_1e21_V_per_m2": -7.3, "asymmetry": 0.95, "isotope": "133Cs", "quadrupole_coupling_size_MHz": 0.606, "highest_NQR_line_MHz": 0.117}, "Hg": {"Vzz_1e21_V_per_m2": -38.3, "asymmetry": 0.36, "Vzz_axis": "towards a neighbouring Se", "isotope": "201Hg", "quadrupole_coupling_size_MHz": 358, "highest_NQR_line_MHz": 183}, "Np": {"Vzz_1e21_V_per_m2": null}, "Se1": {"Vzz_1e21_V_per_m2": -34.1, "asymmetry": 0.7}, "Se2": {"Vzz_1e21_V_per_m2": 8.58, "asymmetry": 0.31}, "Se3": {"Vzz_1e21_V_per_m2": 23.7, "asymmetry": 0.19}}}, "ground_state": {"method": "r²SCAN+rVV10", "program": "dft", "energy_above_hull_meV_per_atom": 0, "magnetic_order": "antiferromagnetic", "kind_of_order_is_decided_in_this_method": false}, "notes_on_the_results": {"notes": ["In 10²¹ V/m², Vzz comes out as +15.5 (asymmetry 0.32) at Np. That isn't given as a value, since the f shell may be partly filled, and this calculation can't be relied on for which of its orbitals are filled.", "Where the asymmetry is near 1, Vzz's sign and axis say little."]}, "run_times": {"this_property": ["r²SCAN+rVV10 single point with electric field gradients (40 atoms, 36 k-points, spin-polarised): 7.9 min on 16 vCPUs (Intel Xeon)."]}}